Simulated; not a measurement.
{"formula": "MnCo4Ge6", "space_group": "I-42m", "property": "phonon-limited electrical resistivity", "method": {"name": "Harmonic phonons and their coupling to each spin's electrons by linear response in PBEsol, without spin–orbit coupling, and then the Boltzmann equation with the spins held in the ground state's order, whose result our own script scales to the converged plasma energies", "program": "dft", "known_error": "It leaves out magnons and disorder of the spins, and in our tests it gave 0.24 to 0.79 times the measured resistivities of seven magnets that are ordered at 300 K, and Fe's current a polarisation of 21%, against 77% measured in a film (arXiv:2412.20531)."}, "notes": ["The mesh of phonons stands for a supercell 12 Å wide.", "The resistivity that is given without an axis is the inverse of the conductivity's mean over directions, any mean free path is a mean too, and each plasma energy a root mean square.", "Magnons and disorder of the spins are left out. They add to the resistivity and mix the two spins' currents, the more so the nearer the ordering temperature is, which isn't calculated here.", "A magnet's phonons are interpolated plainly, with no correction from the mesh for the Fermi surface, which can put λ a fifth or more off.", "These numbers are for spins that are held in order, which can itself make directions differ. If the real crystal orders only below 300 K, or not at all, then at 300 K its current isn't polarised, and any disordered moments may scatter more than the phonons do.", "It's in PBEsol since we don't run r²SCAN's linear response on magnets.", "The remaining notes are on the crystal's structure and ground state.", "r²SCAN puts the magnetic metals Cr, Fe and Co too low in energy beside many of their compounds, so one that has been made can seem unstable, most of all where that element is among its competing phases.", "r²SCAN can give a metal moments that are too large, or that the real one lacks, and can choose the wrong order."], "caution": "Some of these results are doubtful; see the notes after them.", "values": {"resistivity_300K_microohm_cm": 54, "resistivity_by_axis_300K_microohm_cm": {"a": 48, "c": 72}, "current_weighted_mean_free_path_300K_nm": 5.4, "currents_spin_polarisation_towards_the_majority_percent": 48, "largest_size_of_that_polarisation_along_any_direction_percent": 55, "carriers_by_spin": {"majority": {"plasma_energy_eV": 2.1, "states_at_fermi_level_per_eV_per_atom": 0.13, "electron_phonon_coupling_lambda": 0.28, "transport_electron_phonon_coupling": 0.3}, "minority": {"plasma_energy_eV": 1.9, "states_at_fermi_level_per_eV_per_atom": 0.28, "electron_phonon_coupling_lambda": 0.69, "transport_electron_phonon_coupling": 0.68}}}, "structure": {"cell": {"a": 6.077, "c": 8.584}, "sites": [["Mn", "2a", 0, 0, 0], ["Co", "8i", 0.1829, 0.1829, 0.4226], ["Ge", "4c", 0, 0.5, 0], ["Ge", "8i", 0.1628, 0.1628, 0.7082]], "relaxed_in": "r²SCAN", "starting_structure": "a calculated one from the Alexandria database"}, "ground_state": {"method": "r²SCAN", "program": "dft", "energy_above_hull_meV_per_atom": 66, "magnetic_order": "ferromagnetic", "kind_of_order_is_decided_in_this_method": false}, "notes_on_the_results": {"notes": ["The values aren't for the structure given, but for the one to which it relaxes again in PBEsol, where its volume is 1.7% smaller. The moments within its atoms' spheres are 12% below the ground state's, and its net moment is 4.57 μB per formula unit, against the ground state's 4.98.", "The current is shared between the spins by Ziman's formula, as if only phonons scattered, and no collision flipped a spin. Its polarisation is then +48% in the mean over directions, and runs from +25% to +55% with the direction.", "Any mean free path isn't scaled to the converged plasma energies, and its convergence wasn't checked. With an eighth of the points on the mesh for the Fermi surface, the resistivity differs by up to 7%. For any spin that carries much of the current, the full mesh's density of states is within 3% of the converged one. The phonons' own mesh wasn't refined.", "The remaining notes are on the crystal's structure and ground state.", "The magnetic order is undecided, since the lowest states are too close to rank with confidence."]}, "run_times": {"this_property": ["PBEsol single point, 2 runs (11 atoms, spin-polarised): 10 s (75 k-points) and 24 s (8×8×8 k-mesh) on 4 vCPUs (AMD EPYC).", "PBEsol relaxation (11 atoms, 6×6×6 k-mesh, spin-polarised, 5 steps): 10 s on 16 vCPUs (AMD EPYC).", "PBEsol DFPT electron–phonon coupling with its ground state and Boltzmann resistivity (11 atoms, 6×6×6 k-mesh, 2×2×2 q-mesh, 14×14×14 fine k- and q-mesh, spin-polarised): 2.0 h on 60 vCPUs (Intel Xeon).", "Together these used 122 vCPU-hours."]}}